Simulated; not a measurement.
{"formula": "Er2CoAl3", "space_group": "P6_3/mmc", "property": "relaxed structure and formation energy", "method": {"name": "r²SCAN", "program": "our DFT code", "known_error": "On magnetic metals in our tests, it missed measured formation enthalpies by 0.08 eV per atom and volumes by 2% on average. Its competing phases and elements may have used one too. Put on one zero, their energies agreed within 0.13 meV per atom in nine of ten, but about one magnetic run in fifty ended in another state."}, "notes": ["A learned potential took the relaxation's first steps, and DFT finished it. No distortion of lower symmetry was looked for, except any that an order of spins or orbitals brings, so the crystal may be unstable against one.", "The hull is built from a list of measured and predicted phases of these elements, in the same method. Most of those were relaxed by a learned potential and then loosely by DFT, which in a few left the potential's cell as it was.", "The states at the Fermi level are averaged over about 0.1 eV.", "Er is calculated as trivalent, with its 4f electrons held in the core, so their moment and levels are left out. Its PAW file is pslibrary's, regenerated with an added f projector that was set by agreement with VASP.", "Holding 4f in the core leaves false steps in formation energy from one lanthanide to the next. The energy above the hull mostly cancels these steps. r²SCAN puts the magnetic metals Cr, Fe and Co too low in energy beside many of their compounds, so one that has been made can seem unstable, most of all where that element is among its competing phases. In our tests, the formation energies of CoSb, Co₂P, Zr₂Co, HfCo₂, FeGe, FeSi and Cr₃Si lay about 0.1 to 0.2 eV per atom above measured ones, but those of Pt's alloys with Cr or Fe (CrPt₃, FePt, FePt₃ and Fe₃Pt) lay about as far below. A frozen 4f shell overstates the lanthanides' contraction. In our r²SCAN tests against measured cells, insulators' volumes were typically 2% too large with Pr or Nd and 1 to 2% too small with Dy to Tm, against 0.5% too large with Y, La or Lu.", "r²SCAN can give a metal moments that are too large, or that the real one lacks, and can choose the wrong order."], "caution": "Some of these results are doubtful; see the notes after them.", "values": {"formation_energy_eV_per_atom": -0.514, "energy_above_hull_meV_per_atom": 0, "band_gap_eV": 0.0, "states_at_fermi_level_per_eV_per_atom": 0.47, "unenhanced_sommerfeld_coefficient_mJ_per_K2_per_mol_of_atoms": 1.1, "density_g_per_cm3": 7.18, "volume_Å3_per_atom": 18.27, "magnetic_order_without_4f_moments": "antiferromagnetic", "kind_of_order_is_decided_in_this_method": true, "net_moment_without_4f_moments_μB_per_formula_unit": 0.0, "dimensions_of_bonding": 3, "is_polar": false, "nearest_neighbours_Å": {"Co–Al": 2.64, "Er–Al": 3.09}, "neighbours": {"Er": "9 Al (3 at 3.09 and 6 at 3.18 Å), 3 Co at 3.17 Å and 4 Er (3 at 3.29 and 1 at 3.30 Å)", "Co": "6 Al at 2.64 Å and 6 Er at 3.17 Å [icosahedron]", "Al": "2 Co at 2.64 Å, 4 Al (2 at 2.66 and 2 at 2.76 Å) and 6 Er (2 at 3.09 and 4 at 3.18 Å) [icosahedron]"}, "lowest_mixture_of_other_formulas": [{"formula": "Er7Co6Al7", "space_group": "P4/mbm", "share_of_atoms": 0.417, "formation_energy_eV_per_atom": -0.444, "structure_is_by_analogy": true}, {"formula": "ErAl2", "space_group": "Fd-3m", "share_of_atoms": 0.375, "formation_energy_eV_per_atom": -0.58, "structure_is_from": "the Materials Project"}, {"formula": "Er3Co2Al5", "space_group": "P4/mbm", "share_of_atoms": 0.208, "formation_energy_eV_per_atom": -0.515, "structure_is_from": "Alexandria"}], "energy_above_that_mixture_meV_per_atom": -4}, "structure": {"cell": {"a": 5.429, "c": 8.592}, "sites": [["Er", "4f", "1/3", "2/3", 0.0582], ["Co", "2a", 0, 0, 0], ["Al", "6h", 0.8364, 0.6728, 0.25]], "relaxed_in": "r²SCAN", "before_relaxation": {"source": "a calculated one from the Materials Project", "space_group": "P6_3/mmc", "cell": {"a": 5.428, "c": 8.56}, "sites": [["Er", "4f", "1/3", "2/3", 0.0585], ["Co", "2a", 0, 0, 0], ["Al", "6h", 0.8369, 0.6738, 0.25]]}}, "notes_on_the_results": {"notes": ["The formation energy is relative to hcp Er (taken without spin, though weak 5d moments would lower it by about 20 meV per atom), ferromagnetic fcc Co (lower in r²SCAN than its usual form) and fcc Al.", "Learned potentials relaxed some other structures of this formula and put them higher, and DFT didn't calculate them, so one may still be lower. The nearest is in space group R-3m, and is estimated to lie about 30 meV per atom higher.", "The relaxed crystal is itself among the listed phases, one from the Materials Project, and the Materials Project or the COD lists a sample in its space group.", "A non-collinear magnetic order, of which none was calculated, is likely to be lower.", "In its magnetic order, a distortion strains the crystal by up to 0.3%, which is averaged out in the structure that is given."]}, "run_times": {"relaxation_and_ground_state": ["The learned potential PET-OMat, first guess at the structure, which DFT may not use (12 atoms): 11 s on 4 vCPUs (AMD EPYC).", "Our DFT code, r²SCAN single point (12 atoms, 75 k-points, spin-polarised): 31 s on 4 vCPUs (AMD EPYC).", "Our DFT code, r²SCAN single point (24 atoms, 160 k-points, spin-polarised, light settings): 47 s on 16 vCPUs (AMD EPYC).", "Our DFT code, r²SCAN relaxation, 2 runs (spin-polarised): 14 s (12 atoms, 245 k-points, 6 steps) and 32 s (24 atoms, 90 k-points, 5 steps) on 16 vCPUs (AMD EPYC).", "Our DFT code, r²SCAN single point, 5 runs (12 atoms, light settings): from 11 s (245 k-points) to 28 s (245 k-points, spin-polarised) on 4 vCPUs (AMD EPYC), summing to 2.0 min.", "Our DFT code, r²SCAN single point, 8 runs (spin-polarised): from 9 s (12 atoms, 8×8×8 k-mesh, light settings) to 53 s (24 atoms, 256 k-points, light settings) on 16 vCPUs (AMD EPYC), summing to 3.3 min.", "Our DFT code, r²SCAN single point with band energies (24 atoms, 300 k-points, bands at 116 k-points, spin-polarised): 64 s on 16 vCPUs (AMD EPYC).", "Together these used 1.8 vCPU-hours."]}}